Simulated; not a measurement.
{"formula": "TaNi5Zn4", "space_group": "P4/mmm", "property": "electric field gradients and quadrupole couplings", "method": {"name": "r²SCAN", "program": "our DFT code", "known_error": "In our tests on 74 crystals, 83 quadrupole couplings of various elements lay typically 10% from the measured ones, and within 25% four times in five, though small ones can be far off."}, "notes": ["The gradients are for atoms at rest. Vzz is the tensor's principal value of largest size. A coupling is the size of eQVzz/h, for the isotope's tabulated quadrupole moment Q (Stone, IAEA, INDC(NDS)-0833, 2021). A site's number counts its element's sites in the structure's order.", "Spin–orbit coupling is left out, which can move the gradients at and beside Ta. In our tests it moved some heavy elements' by next to nothing, and Bi's in Bi₂Se₃ by over half."], "caution": "Some of these results are doubtful; see the notes after them.", "values": {"sites": {"Ta": {"Vzz_1e21_V_per_m2": -5.96, "asymmetry": 0.0, "isotope": "181Ta", "quadrupole_coupling_size_MHz": 457, "highest_NQR_line_MHz": 97.9}, "Ni1": {"Vzz_1e21_V_per_m2": 0.85, "asymmetry": 0.0, "isotope": "61Ni", "quadrupole_coupling_size_MHz": 3.32, "highest_NQR_line_MHz": 1.66}, "Ni2": {"Vzz_1e21_V_per_m2": -0.52, "asymmetry": 0.0, "isotope": "61Ni", "quadrupole_coupling_size_MHz": 2.02, "highest_NQR_line_MHz": 1.01}, "Ni3": {"Vzz_1e21_V_per_m2": 0.32, "asymmetry": 0.0, "isotope": "61Ni", "quadrupole_coupling_size_MHz": 1.26, "highest_NQR_line_MHz": 0.631}, "Zn1": {"Vzz_1e21_V_per_m2": -0.47, "asymmetry": 0.0, "Vzz_axis": "along c", "isotope": "67Zn", "quadrupole_coupling_size_MHz": 1.38, "highest_NQR_line_MHz": 0.414}, "Zn2": {"Vzz_1e21_V_per_m2": -0.91, "asymmetry": 0.0, "Vzz_axis": "along c", "isotope": "67Zn", "quadrupole_coupling_size_MHz": 2.69, "highest_NQR_line_MHz": 0.807}}}, "structure": {"cell": {"a": 2.734, "c": 16.147}, "sites": [["Ta", "1a", 0, 0, 0], ["Ni", "1d", 0.5, 0.5, 0.5], ["Ni", "2h", 0.5, 0.5, 0.114], ["Ni", "2h", 0.5, 0.5, 0.3072], ["Zn", "2g", 0, 0, 0.2113], ["Zn", "2g", 0, 0, 0.4039]], "relaxed_in": "r²SCAN", "starting_structure": "a calculated one from the Alexandria database"}, "ground_state": {"method": "r²SCAN", "program": "our DFT code", "energy_above_hull_meV_per_atom": 34, "magnetic_order": "none"}, "notes_on_the_results": {"notes": ["The gradient at Ni1, Ni2 and Ni3 is less sure than the known error says. In our repeats of gradients over 0.3 × 10²¹ V/m² that passed our other checks, our DFT code's and VASP's sizes differed by over a quarter at 17 of 48 sites of Ni and 12 of 44 of Ir, against 4% of all others.", "At Ta, Ni1, Ni2 and Ni3, a coarser mesh of k-points may change the gradient by up to a quarter, or by 0.04 × 10²¹ V/m² where it is small."]}, "run_times": {"this_property": ["Our DFT code, r²SCAN single point with electric field gradients, 2 runs (10 atoms): 17 s (1,734 k-points) and 25 s (3,528 k-points) on 16 vCPUs (AMD EPYC)."]}}